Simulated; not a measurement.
{"formula": "RbNa2NpI6", "space_group": "R3", "property": "refractive index and optical absorption", "method": {"name": "r²SCAN+rVV10 by independent particles, moved to HSE06's gap, without excitons, local fields, phonons or spin–orbit coupling", "program": "dft", "known_error": "We have no test on magnets, and in our tests on 54 other crystals with direct gaps over 1.2 eV, it missed the refractive index measured below the gap by 3% on average."}, "notes": ["In a magnet one shift for all transitions is crude, and those within an ion's own shell, which colour many such crystals, are missing. With Np, spin–orbit coupling could lower the edge by anything from almost nothing to about 1.2 eV, and no value from this spectrum is corrected for that. If p, d or f levels of Np and I form a band edge, spin–orbit coupling mixes them, which can brighten a weak or forbidden transition, though not one that parity forbids, and can shrink the spread between polarisations. r²SCAN+rVV10 misplaces the f levels of Np, so the transitions from or to them are unreliable.", "Spin–orbit coupling, which is left out, splits a partly filled f shell, and may change the gap and this spectrum markedly.", "The onsets share the error of HSE06's gap. We have no test on such magnets, and in our tests on four magnetic dioxides of actinides HSE06 missed the measured gap by 0.3 eV on average.", "The remaining notes are on the crystal's structure and ground state.", "A partly filled 5f shell has several states in r²SCAN, and a calculation can end in one that is up to 0.1 eV per atom above the lowest, with another gap and another ranking of the magnetic orders.", "The ground state's moments on neptunium are the spins alone, without the orbital moments that spin–orbit coupling brings. The real moments on neptunium, and their order, may be quite different, or they may vanish.", "r²SCAN puts the filled 5f levels of neptunium too high and the empty ones too low, so the real gap may be much wider than r²SCAN's, as it was by 1.5 to 2 eV in our tests of three dioxides.", "r²SCAN+rVV10 can choose the wrong magnetic order, or give one to a crystal that really has none."], "caution": "The crystal's structure or ground state is in some doubt; see the notes after the results.", "structure": {"cell": {"a": 8.099, "c": 22.388}, "sites": [["Rb", "3a", 0, 0, 0], ["Na", "3a", 0, 0, 0.1935], ["Na", "3a", 0, 0, 0.7089], ["Np", "3a", 0, 0, 0.5214], ["I", "9b", 0.0067, 0.3362, 0.114], ["I", "9b", 0.0773, 0.7353, 0.2778]], "relaxed_in": "r²SCAN+rVV10", "starting_structure": "a calculated one from the Alexandria database"}, "values": {"refractive_index_at_long_wavelengths": 1.81, "electronic_permittivity": 3.26, "refractive_index_at_589_nm": 1.85, "refractive_index_at_589_nm_by_polarisation": {"across c": 1.84, "along c": 1.86}, "birefringence_at_long_wavelengths": 0.019, "birefringence_at_589_nm": 0.024, "abbe_number": 28, "onset_of_direct_absorption_at_1_per_μm_eV": 4.62, "onset_above_band_gap_eV": 1.01, "onset_of_direct_absorption_at_10_per_μm_eV": 4.77, "direct_absorption_at_589_nm_per_μm": 0, "efficiency_of_an_ideal_solar_cell_0.5_μm_thick_by_direct_absorption_percent": 0.2}, "ground_state": {"method": "r²SCAN+rVV10", "program": "dft", "energy_above_hull_meV_per_atom": 52, "magnetic_order": "ferromagnetic", "kind_of_order_is_decided_in_this_method": false}, "notes_on_the_results": {"notes": ["Every transition is moved up by 1.73 eV, which makes the least direct gap 3.62 eV, as in HSE06. That is also its band gap.", "The transition across r²SCAN+rVV10's least direct gap, at Γ, is forbidden or nearly so: its Kane energy 2|p|²/m is under 0.01 eV. The first transition at that point whose mean Kane energy is 1 eV or more lies 2.49 eV higher.", "Direct absorption that is under 1 per μm, but can still matter in a thick piece, begins at the least direct gap of 3.62 eV.", "Some polarisation reaches 1 per μm at 4.61 eV, and at 4.71 eV all of them do, a spread of 0.09 eV. By axis, it is first reached at 4.71 eV across c and 4.61 eV along c.", "Up to 11 eV, the mean ε₂, smoothed by 0.1 eV, has peaks of 1.8 at 5.0 eV, 3.6 at 6.8 eV and 6.3 at 8.7 eV.", "The remaining notes are on the crystal's structure and ground state.", "The magnetic order is undecided, since the lowest states are too close to rank with confidence. The spins lie 8.1 Å or more apart and hardly couple, so they would be paramagnetic at all but the lowest temperatures.", "The gap depends on the order: in r²SCAN+rVV10 and on the same k-points, another state, with opposed spins and no net moment, has a gap that is 0.06 eV wider."]}, "run_times": {"this_property": ["HSE06 single point with band energies, 2 runs (10 atoms, 16 k-points, bands at 2 k-points, spin-polarised): 4.1 to 5.4 min each on 16 vCPUs (Intel Xeon).", "PBEsol+U single point, 2 runs (10 atoms, 9 k-points, spin-polarised): 19 to 69 s each on 4 vCPUs (Intel Xeon).", "PBEsol+U search for the lowest filling of the orbitals (10 atoms, 9 k-points, spin-polarised, light settings): 60 s on 4 vCPUs (Intel Xeon).", "r²SCAN+rVV10 single point with independent-particle optics, 2 runs (10 atoms, 100 k-points, spin-polarised): 89 s (1 k-point for the optics, 35 empty bands) and 7.2 min (83 empty bands, k·p interpolation between the k-points) on 16 vCPUs (Intel Xeon).", "Together these used 5.0 vCPU-hours."]}}